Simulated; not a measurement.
{"material": "amorphous SiO₂/largely crystalline HfO₂ with an oxide layer of 75% Cs and 25% Mg", "family": "dipole layers between amorphous silica and largely crystalline hafnia", "design": {"dopant": "Cs", "codopant": "Mg", "share": 25}, "added_cations_1e14_per_cm2": {"Cs": 5.44, "Mg": 1.81}, "method": "Learned potentials made this structure. NEP89 quenched the two films, and PET-MAD relaxed them, and then, with every mass set to 25 u, melted the middle of the stack at 5000 K, held it at 3200 K for 4.5 ps, cooled it to 1400 K in 9 ps and then to 100 K, and relaxed it. r²SCAN at 500 eV (PAW, Γ point, dipole correction) then relaxed it for up to 12 steps, towards 0.12 eV/Å. Atoms tagged 0 stayed where the potentials put them, and those tagged 2 moved as one body. The undoped stacks' and crystalline oxides' values were calculated beforehand in the DFT code, with the same PAW files. A threshold shift is the vacuum step of a blank, which is the same stack with a layer of HfO₂, less this stack's.", "check_against_measurements": "This method missed its check: for six elements, differences between mean shifts were 0.32 V off, where 0.25 was allowed and predicting no change gives 0.44. That supports a large change's direction, and not its size. The other quantities are unchecked. No measured shift was compared for Cs.", "limits": "There is no silicon channel, gate metal or fixed charge, and the layer was put at the interface by hand. The potentials have no explicit long-range electrostatics. PET-MAD's energies favour large dipoles more than r²SCAN's do, so it probably exaggerates differences between layers. The slab's free faces can set its gap. The melt's height is fixed by an assumed volume for each oxide, which the added thickness mostly repeats.", "note": "This is one small glass. Its step scatters from glass to glass by 0.6 to 1.2 V, depending on the layer, so only the mean of many is a prediction. A state's shares are as the DFT code divides it among the atoms, and another division would give other shares.", "zero_of_the_shifts": "The blank only adds HfO₂ to HfO₂, which should shift nothing, yet its vacuum step lies 0.26 ± 0.05 V from that of the stack with no layer, for an unknown cause. So the zero of these shifts is unsure by about that much, and those from the blank were mostly more negative than the measured ones.", "threshold_shift_of_all_cells_V": {"mean": -1.752, "standard_error": 0.116, "cells": 122, "mean_from_the_stack_with_no_layer": -1.481}, "r2SCAN": {"vacuum_step_hafnia_less_silica_eV": -0.194, "slab_gap_eV": 3.207, "highest_filled_state_shares": {"O": 0.93, "Si": 0.0, "Hf": 0.04, "Cs": 0.02, "Mg": 0.01}, "lowest_empty_state_shares": {"O": 0.59, "Si": 0.22, "Hf": 0.02, "Cs": 0.14, "Mg": 0.03}, "threshold_shift_V": -1.75, "largest_force_left_eV_per_angstrom": 0.109, "dopants": {"Cs": {"effective_coordination_number": 5.58, "oxygen_bond_angstrom": 3.058, "share_of_its_oxygens_on_Si": 0.52, "share_of_its_oxygens_on_Hf": 0.52}, "Mg": {"effective_coordination_number": 3.49, "oxygen_bond_angstrom": 1.963, "share_of_its_oxygens_on_Si": 0.62, "share_of_its_oxygens_on_Hf": 0.38}}, "Si_O_Si_bridges": 45, "oxygens_on_one_Si": 6, "O_O_bonds": 0}, "structure_from_the_learned_potentials": {"cell_angstrom": [10.5, 10.5, 30.0], "elements": "O O O O O Si Si O Si Si Si Si O O O O O O Si O O O Si O Si Si O Si Si O O O O O O Si O O O O Si O O O O Si Si Si O O O Si Si Si O O O O O O O Si O O O Si O O Si Si O O Hf Hf O Hf Hf O Hf O O O O O Hf O O O O Hf O O Hf Hf Hf Hf Hf O Hf O O Hf Hf O O O O O O O O Hf O O Hf O Hf O O O O O Hf O O Hf O O O O O Hf O O O O Hf O Hf O O O Hf O O O Cs Cs Cs O Cs Mg Cs Cs O Mg O", "tags": "1110001010101101001111000100110001011100111010110101001111011100011100002121211222111211111221211111222121112222222222212111111221222111211212221111111111111", "positions_angstrom": [[9.472, 9.839, 10.401], [10.257, 8.263, 8.34], [0.176, 2.283, 12.308], [3.056, 2.138, 5.352], [9.836, 2.84, 7.645], [6.588, 8.017, 8.602], [9.488, 9.662, 11.988], [6.633, 6.939, 7.398], [2.736, 8.255, 9.437], [5.746, 5.693, 6.91], [4.816, 3.052, 13.611], [9.728, 3.36, 6.09], [7.221, 3.313, 11.231], [2.198, 0.74, 11.692], [7.892, 8.933, 8.447], [10.196, 1.95, 14.953], [4.562, 0.267, 6.519], [6.863, 2.815, 7.585], [8.127, 7.064, 11.213], [6.123, 4.168, 13.547], [8.594, 3.281, 13.423], [6.761, 7.347, 10.212], [1.737, 2.535, 6.186], [1.404, 1.349, 7.262], [3.181, 6.99, 6.765], [0.112, 6.996, 9.293], [0.522, 5.616, 8.594], [4.098, 9.515, 7.386], [7.44, 4.092, 12.594], [6.815, 0.589, 11.057], [2.936, 9.624, 8.538], [5.341, 8.984, 8.275], [10.031, 4.957, 6.216], [2.079, 3.563, 11.288], [1.696, 6.51, 6.364], [1.342, 2.097, 11.205], [3.158, 8.887, 10.9], [0.553, 9.285, 12.27], [3.284, 7.019, 8.4], [5.412, 4.876, 8.271], [9.623, 1.926, 13.469], [0.677, 1.776, 9.743], [5.078, 2.144, 12.294], [1.871, 3.975, 6.954], [3.487, 3.986, 13.422], [6.883, 3.196, 5.99], [3.343, 7.343, 13.525], [3.034, 4.722, 12.02], [3.531, 8.483, 6.263], [2.43, 6.172, 12.712], [0.426, 2.668, 5.23], [2.151, 9.62, 12.0], [5.512, 3.273, 8.385], [0.095, 1.511, 8.217], [9.382, 6.673, 10.308], [8.485, 8.32, 12.207], [1.394, 7.567, 10.052], [3.171, 7.143, 15.144], [6.562, 4.777, 5.861], [2.768, 8.928, 13.357], [7.603, 5.762, 12.116], [9.3, 9.483, 8.848], [9.449, 0.382, 8.12], [4.343, 6.039, 6.185], [8.344, 2.953, 5.382], [6.175, 2.0, 11.054], [5.352, 2.567, 9.786], [4.714, 2.206, 14.926], [0.892, 5.282, 7.056], [4.426, 1.811, 6.143], [4.299, 2.592, 7.566], [5.72, 2.302, 5.295], [7.392, 1.738, 24.34], [0.459, 2.546, 20.498], [2.139, 0.594, 24.759], [0.504, 8.265, 20.541], [3.891, 1.744, 24.34], [8.907, 0.378, 17.032], [9.148, 0.208, 18.958], [2.136, 5.848, 24.767], [0.388, 2.998, 22.761], [9.139, 8.288, 24.709], [5.411, 7.052, 20.414], [0.12, 9.326, 18.933], [3.823, 3.024, 20.73], [5.644, 0.594, 24.763], [9.167, 1.467, 20.782], [2.28, 5.176, 17.298], [3.18, 7.316, 18.601], [7.459, 2.701, 20.625], [2.338, 1.832, 20.268], [0.386, 5.523, 22.953], [3.886, 6.998, 24.337], [3.672, 6.42, 16.95], [9.139, 9.655, 23.231], [5.844, 5.379, 19.394], [7.305, 8.046, 20.642], [5.747, 4.224, 21.145], [9.267, 4.984, 19.042], [0.123, 6.556, 19.373], [9.136, 5.846, 24.77], [0.388, 1.741, 24.34], [5.64, 9.659, 23.234], [5.431, 1.736, 20.662], [5.638, 5.85, 24.767], [2.116, 9.476, 21.085], [5.666, 9.433, 21.138], [2.175, 4.272, 21.17], [7.391, 0.273, 22.942], [5.638, 3.036, 24.714], [9.14, 3.032, 24.723], [2.138, 9.662, 23.231], [2.136, 8.289, 24.703], [0.388, 8.249, 22.75], [7.389, 6.995, 24.339], [0.388, 0.276, 22.945], [9.138, 4.405, 23.248], [7.398, 2.996, 22.761], [5.635, 8.29, 24.709], [3.956, 4.438, 19.25], [3.89, 8.25, 22.751], [0.619, 4.072, 19.22], [2.014, 5.523, 19.456], [4.168, 9.776, 18.923], [4.87, 7.309, 13.076], [5.796, 0.12, 19.541], [2.205, 6.987, 20.838], [7.394, 8.245, 22.753], [3.888, 5.522, 22.954], [7.318, 9.298, 19.089], [3.892, 0.276, 22.947], [5.639, 4.41, 23.245], [2.141, 3.035, 24.715], [0.018, 1.7, 18.634], [9.128, 4.066, 20.956], [7.32, 4.02, 19.086], [0.387, 6.997, 24.337], [7.296, 1.395, 19.012], [3.712, 8.359, 20.418], [9.138, 0.589, 24.761], [9.108, 8.987, 21.088], [7.391, 5.522, 22.953], [2.136, 4.408, 23.244], [3.891, 2.998, 22.758], [5.508, 5.856, 17.404], [9.073, 0.392, 12.999], [7.755, 7.839, 16.66], [2.782, 2.244, 17.193], [0.927, 9.545, 16.122], [9.342, 4.217, 17.232], [0.62, 4.886, 14.864], [5.5, 6.294, 11.619], [6.806, 3.06, 16.437], [5.897, 10.081, 13.554], [7.79, 6.493, 19.475], [9.716, 2.221, 16.884], [4.192, 5.131, 11.037]]}, "structure_after_r2SCAN": {"cell_angstrom": [10.5, 10.5, 30.0], "elements": "O O O O O Si Si O Si Si Si Si O O O O O O Si O O O Si O Si Si O Si Si O O O O O O Si O O O O Si O O O O Si Si Si O O O Si Si Si O O O O O O O Si O O O Si O O Si Si O O Hf Hf O Hf Hf O Hf O O O O O Hf O O O O Hf O O Hf Hf Hf Hf Hf O Hf O O Hf Hf O O O O O O O O Hf O O Hf O Hf O O O O O Hf O O Hf O O O O O Hf O O O O Hf O Hf O O O Hf O O O Cs Cs Cs O Cs Mg Cs Cs O Mg O", "tags": "1110001010101101001111000100110001011100111010110101001111011100011100002121211222111211111221211111222121112222222222212111111221222111211212221111111111111", "positions_angstrom": [[9.582, 9.708, 10.361], [10.24, 8.237, 8.226], [0.193, 2.181, 12.203], [3.056, 2.138, 5.352], [9.836, 2.84, 7.645], [6.588, 8.017, 8.602], [9.534, 9.543, 11.951], [6.633, 6.939, 7.398], [2.741, 8.25, 9.423], [5.746, 5.693, 6.91], [4.909, 2.903, 13.501], [9.728, 3.36, 6.09], [7.364, 3.123, 11.157], [2.219, 0.598, 11.69], [7.892, 8.933, 8.447], [10.328, 1.72, 14.806], [4.562, 0.267, 6.519], [6.863, 2.815, 7.585], [8.139, 6.978, 11.168], [6.191, 4.031, 13.424], [8.655, 3.141, 13.378], [6.776, 7.286, 10.174], [1.737, 2.535, 6.186], [1.404, 1.349, 7.262], [3.181, 6.99, 6.765], [0.101, 7.016, 9.235], [0.522, 5.616, 8.594], [4.098, 9.515, 7.386], [7.524, 3.938, 12.509], [6.864, 0.422, 10.823], [2.936, 9.624, 8.538], [5.341, 8.984, 8.275], [10.031, 4.957, 6.216], [2.142, 3.405, 11.195], [1.696, 6.51, 6.364], [1.394, 1.958, 11.167], [3.211, 8.795, 10.886], [0.584, 9.16, 12.297], [3.284, 7.019, 8.4], [5.412, 4.876, 8.271], [9.68, 1.784, 13.375], [0.714, 1.669, 9.714], [5.23, 1.96, 12.221], [1.871, 3.975, 6.954], [3.586, 3.828, 13.281], [6.883, 3.196, 5.99], [3.408, 7.12, 13.407], [3.106, 4.558, 11.893], [3.531, 8.483, 6.263], [2.482, 6.002, 12.543], [0.426, 2.668, 5.23], [2.184, 9.475, 12.01], [5.512, 3.273, 8.385], [0.095, 1.511, 8.217], [9.382, 6.657, 10.232], [8.523, 8.211, 12.176], [1.357, 7.631, 9.998], [3.278, 6.794, 14.996], [6.562, 4.777, 5.861], [2.821, 8.71, 13.317], [7.661, 5.624, 12.008], [9.318, 9.461, 8.803], [9.449, 0.382, 8.12], [4.343, 6.039, 6.185], [8.344, 2.953, 5.382], [6.272, 1.852, 10.944], [5.397, 2.531, 9.763], [4.786, 2.05, 14.804], [0.892, 5.282, 7.056], [4.426, 1.811, 6.143], [4.299, 2.592, 7.566], [5.72, 2.302, 5.295], [7.574, 1.089, 24.084], [0.652, 1.953, 20.267], [2.321, -0.055, 24.504], [0.686, 7.649, 20.296], [4.073, 1.096, 24.084], [9.141, -0.168, 16.768], [9.327, -0.375, 18.7], [2.318, 5.199, 24.512], [0.57, 2.349, 22.505], [9.321, 7.639, 24.453], [5.598, 6.44, 20.166], [0.27, 8.704, 18.688], [4.006, 2.395, 20.48], [5.825, -0.055, 24.507], [9.345, 0.858, 20.52], [2.482, 4.604, 17.027], [3.387, 6.716, 18.346], [7.634, 2.08, 20.376], [2.519, 1.212, 20.026], [0.568, 4.874, 22.697], [4.068, 6.349, 24.081], [3.874, 5.853, 16.698], [9.321, 9.007, 22.975], [6.026, 4.768, 19.155], [7.486, 7.451, 20.388], [5.923, 3.601, 20.887], [9.443, 4.406, 18.838], [0.316, 5.953, 19.129], [9.318, 5.197, 24.514], [0.57, 1.092, 24.084], [5.822, 9.01, 22.979], [5.611, 1.116, 20.39], [5.82, 5.201, 24.511], [2.3, 8.844, 20.816], [5.85, 8.825, 20.868], [2.349, 3.641, 20.906], [7.573, -0.376, 22.686], [5.82, 2.387, 24.459], [9.322, 2.384, 24.467], [2.32, 9.013, 22.975], [2.317, 7.64, 24.447], [0.57, 7.6, 22.494], [7.571, 6.346, 24.084], [0.57, -0.373, 22.689], [9.32, 3.756, 22.992], [7.58, 2.347, 22.505], [5.817, 7.641, 24.453], [4.142, 3.812, 18.993], [4.071, 7.601, 22.495], [0.796, 3.468, 18.961], [2.202, 4.898, 19.194], [4.36, 9.168, 18.639], [4.925, 7.119, 12.924], [5.977, -0.5, 19.269], [2.41, 6.36, 20.57], [7.575, 7.596, 22.497], [4.07, 4.873, 22.698], [7.512, 8.689, 18.816], [4.074, -0.373, 22.691], [5.821, 3.761, 22.989], [2.322, 2.386, 24.459], [0.225, 1.1, 18.406], [9.316, 3.45, 20.724], [7.506, 3.412, 18.848], [0.569, 6.348, 24.081], [7.482, 0.789, 18.746], [3.901, 7.737, 20.168], [9.319, -0.06, 24.505], [9.288, 8.369, 20.839], [7.573, 4.873, 22.698], [2.318, 3.76, 22.988], [4.072, 2.349, 22.502], [5.698, 5.271, 17.164], [9.056, 0.297, 12.879], [8.011, 7.209, 16.426], [2.936, 1.699, 16.986], [1.294, 9.004, 16.125], [9.492, 3.728, 17.003], [0.651, 4.685, 14.782], [5.548, 6.112, 11.47], [7.032, 2.388, 16.262], [5.941, 9.883, 13.414], [7.971, 5.89, 19.244], [9.928, 1.729, 16.722], [4.248, 4.95, 10.884]]}, "run_times": ["melt and quench of 2 cells with the learned potential PET-MAD, 64 runs (157 atoms): 2,923 to 5,324 s each on 4 vCPUs (AMD EPYC, Intel Xeon).", "r²SCAN relaxation, 126 runs (157 atoms): 111 to 1,093 s each on 16 vCPUs (AMD EPYC, Intel Xeon).", "HSE06 single point, 4 runs (157 atoms): 379 to 848 s each on 16 vCPUs (AMD EPYC, Intel Xeon)."]}